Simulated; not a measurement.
{"material": "amorphous SiO₂/largely crystalline HfO₂ with an oxide layer of 50% Ba and 50% La", "family": "dipole layers between amorphous silica and largely crystalline hafnia", "design": {"dopant": "Ba", "codopant": "La", "share": 50}, "added_cations_1e14_per_cm2": {"Ba": 3.63, "La": 3.63}, "method": "Learned potentials made this structure. NEP89 quenched the two films, and PET-MAD relaxed them, and then, with every mass set to 25 u, melted the middle of the stack at 5000 K, held it at 3200 K for 4.5 ps, cooled it to 1400 K in 9 ps and then to 100 K, and relaxed it. r²SCAN at 500 eV (PAW, Γ point, dipole correction) then relaxed it for up to 12 steps, towards 0.12 eV/Å. Atoms tagged 0 stayed where the potentials put them, and those tagged 2 moved as one body. The undoped stacks' and crystalline oxides' values were calculated beforehand in the DFT code, with the same PAW files. A threshold shift is the vacuum step of a blank, which is the same stack with a layer of HfO₂, less this stack's.", "check_against_measurements": "This method missed its check: for six elements, differences between mean shifts were 0.32 V off, where 0.25 was allowed and predicting no change gives 0.44. That supports a large change's direction, and not its size. The other quantities are unchecked. No measured shift was compared for Ba.", "limits": "There is no silicon channel, gate metal or fixed charge, and the layer was put at the interface by hand. The potentials have no explicit long-range electrostatics. PET-MAD's energies favour large dipoles more than r²SCAN's do, so it probably exaggerates differences between layers. The slab's free faces can set its gap. The melt's height is fixed by an assumed volume for each oxide, which the added thickness mostly repeats.", "note": "This is one small glass. Its step scatters from glass to glass by 0.6 to 1.2 V, depending on the layer, so only the mean of many is a prediction. A state's shares are as the DFT code divides it among the atoms, and another division would give other shares.", "zero_of_the_shifts": "The blank only adds HfO₂ to HfO₂, which should shift nothing, yet its vacuum step lies 0.26 ± 0.05 V from that of the stack with no layer, for an unknown cause. So the zero of these shifts is unsure by about that much, and those from the blank were mostly more negative than the measured ones.", "threshold_shift_of_all_cells_V": {"mean": -1.017, "standard_error": 0.071, "cells": 128, "mean_from_the_stack_with_no_layer": -0.752}, "r2SCAN": {"vacuum_step_hafnia_less_silica_eV": -1.324, "slab_gap_eV": 3.667, "highest_filled_state_shares": {"O": 0.92, "Si": 0.03, "Hf": 0.0, "La": 0.01, "Ba": 0.04}, "lowest_empty_state_shares": {"O": 0.48, "Si": 0.04, "Hf": 0.03, "La": 0.22, "Ba": 0.23}, "threshold_shift_V": -0.357, "largest_force_left_eV_per_angstrom": 0.442, "dopants": {"Ba": {"effective_coordination_number": 5.13, "oxygen_bond_angstrom": 2.68, "share_of_its_oxygens_on_Si": 0.68, "share_of_its_oxygens_on_Hf": 0.32}, "La": {"effective_coordination_number": 5.11, "oxygen_bond_angstrom": 2.391, "share_of_its_oxygens_on_Si": 0.47, "share_of_its_oxygens_on_Hf": 0.53}}, "Si_O_Si_bridges": 42, "oxygens_on_one_Si": 12, "O_O_bonds": 0}, "structure_from_the_learned_potentials": {"cell_angstrom": [10.5, 10.5, 30.0], "elements": "O O Si O O Si O Si Si O O O Si O O O O O O O O O O Si O O O O O Si Si O Si Si O O O O Si O O O O Si Si O Si Si Si O O Si Si O Si O O O Si O O O Si O Si O O Si O O O Si O O Hf O O O Hf O Hf O O O O O O Hf O O Hf O O O O O Hf O Hf O Hf O Hf O Hf Hf O Hf Hf Hf O Hf O O Hf O O Hf O Hf O Hf O O O O O O O O Hf Hf O Hf O O O O Hf O Hf O O O La O O Ba La O La Ba O Ba O Ba La O O O O O", "tags": "101110010000011110111100011001100101111000100010100000101101001000011010121221211211122112111121122211222212222121212122112212211112111222211212111111111111111111", "positions_angstrom": [[6.926, 7.222, 11.642], [4.267, 9.809, 8.951], [3.39, 1.603, 11.756], [10.286, 0.899, 13.738], [2.123, 1.731, 12.751], [1.011, 0.326, 6.904], [6.202, 9.382, 7.031], [8.795, 7.623, 15.686], [4.406, 6.244, 7.372], [1.91, 1.123, 5.802], [3.037, 5.492, 7.763], [6.726, 3.792, 5.343], [10.164, 8.204, 6.791], [1.116, 6.475, 10.194], [8.946, 4.42, 10.746], [1.897, 1.355, 15.406], [0.815, 3.393, 14.327], [7.624, 4.59, 7.761], [2.495, 9.387, 10.826], [5.841, 7.418, 14.236], [4.273, 2.972, 12.015], [2.968, 1.318, 10.208], [8.337, 10.475, 8.021], [10.288, 6.881, 9.332], [7.386, 8.302, 9.07], [1.739, 3.954, 9.451], [8.243, 9.479, 11.42], [5.408, 3.419, 7.625], [9.9, 5.67, 8.326], [3.452, 9.294, 12.235], [5.651, 7.122, 12.685], [10.489, 1.35, 7.609], [3.357, 1.663, 6.329], [1.734, 5.036, 10.623], [8.288, 2.269, 6.689], [1.047, 4.385, 11.934], [3.283, 5.303, 11.063], [3.058, 4.619, 13.64], [7.861, 8.146, 10.638], [9.252, 4.658, 5.839], [2.946, 2.609, 7.61], [0.332, 9.541, 6.178], [4.236, 0.284, 12.261], [2.288, 4.052, 7.938], [7.985, 3.82, 6.371], [8.599, 2.178, 9.325], [8.038, 3.15, 10.52], [4.647, 9.438, 7.41], [2.832, 10.33, 9.499], [0.233, 6.815, 6.156], [1.908, 10.267, 8.128], [6.268, 4.406, 8.614], [8.918, 1.454, 7.928], [4.84, 5.424, 6.007], [1.398, 4.711, 13.506], [10.433, 8.205, 8.405], [2.53, 9.112, 13.513], [6.518, 3.709, 10.026], [7.622, 9.087, 7.684], [9.256, 7.255, 10.536], [4.16, 0.255, 6.557], [5.475, 5.844, 8.581], [1.098, 1.741, 14.034], [4.175, 7.852, 7.163], [10.364, 5.351, 6.794], [8.543, 8.26, 6.632], [1.026, 4.237, 6.937], [4.029, 4.581, 12.294], [5.348, 5.449, 12.623], [4.233, 2.712, 5.413], [7.8, 2.365, 11.938], [5.255, 3.833, 6.028], [2.83, 7.788, 20.696], [6.682, 0.783, 24.597], [7.035, 2.576, 20.527], [6.685, 4.282, 24.607], [1.431, 0.781, 24.597], [0.264, 0.74, 21.008], [2.726, 9.523, 24.228], [7.68, 7.987, 16.931], [6.974, 6.076, 20.454], [9.452, 2.531, 22.838], [8.588, 2.545, 19.051], [8.115, 4.378, 20.736], [4.571, 7.933, 17.154], [9.123, 7.783, 24.649], [6.73, 6.029, 22.645], [4.547, 4.287, 18.973], [8.106, 0.765, 20.84], [6.727, 9.533, 22.64], [1.507, 6.218, 20.521], [0.703, 1.824, 18.754], [3.059, 5.691, 19.283], [5.576, 7.761, 20.951], [6.731, 2.539, 22.643], [4.51, 4.273, 16.967], [9.521, 4.496, 19.096], [1.479, 6.027, 22.645], [2.729, 2.527, 24.231], [6.683, 7.784, 24.598], [6.953, 9.571, 20.54], [8.077, 7.852, 20.347], [7.978, 9.529, 24.224], [4.199, 9.525, 22.838], [0.065, 0.781, 23.124], [7.979, 2.529, 24.228], [5.515, 9.572, 19.115], [7.979, 6.03, 24.23], [2.727, 6.025, 24.233], [0.064, 7.78, 23.124], [3.872, 7.777, 24.655], [4.283, 0.816, 19.259], [3.877, 4.275, 24.657], [8.188, 5.916, 18.654], [5.313, 7.777, 23.127], [0.364, 7.844, 21.094], [4.201, 6.027, 22.844], [9.501, 0.733, 19.35], [1.43, 7.777, 24.6], [0.068, 4.28, 23.128], [3.082, 2.837, 19.22], [1.615, 9.444, 20.473], [9.123, 0.777, 24.648], [9.45, 9.531, 22.832], [5.546, 4.318, 20.897], [3.871, 0.772, 24.651], [1.481, 2.537, 22.644], [4.319, 0.758, 17.226], [0.587, 4.219, 20.709], [5.57, 0.806, 20.983], [4.289, 7.802, 19.236], [5.318, 4.279, 23.131], [5.694, 2.467, 19.008], [1.592, 2.304, 20.51], [2.812, 0.714, 20.716], [4.204, 2.53, 22.844], [1.477, 9.528, 22.641], [9.127, 4.278, 24.651], [5.313, 0.777, 23.125], [2.972, 9.475, 18.883], [9.255, 7.858, 18.546], [1.434, 4.28, 24.606], [0.156, 9.433, 18.984], [9.451, 6.03, 22.841], [6.297, 9.894, 16.813], [0.14, 6.335, 19.077], [4.514, 8.085, 12.017], [8.645, 4.885, 13.061], [5.988, 6.27, 16.336], [0.668, 6.051, 13.885], [1.718, 3.15, 17.048], [0.222, 8.406, 12.7], [6.607, 0.746, 15.027], [2.135, 9.264, 16.383], [10.124, 7.788, 16.655], [4.637, 2.23, 15.14], [8.026, 0.417, 13.227], [5.624, 6.114, 18.892], [10.395, 4.091, 17.39], [8.228, 6.154, 15.309], [8.133, 9.887, 18.655], [8.835, 8.708, 14.493]]}, "structure_after_r2SCAN": {"cell_angstrom": [10.5, 10.5, 30.0], "elements": "O O Si O O Si O Si Si O O O Si O O O O O O O O O O Si O O O O O Si Si O Si Si O O O O Si O O O O Si Si O Si Si Si O O Si Si O Si O O O Si O O O Si O Si O O Si O O O Si O O Hf O O O Hf O Hf O O O O O O Hf O O Hf O O O O O Hf O Hf O Hf O Hf O Hf Hf O Hf Hf Hf O Hf O O Hf O O Hf O Hf O Hf O O O O O O O O Hf Hf O Hf O O O O Hf O Hf O O O La O O Ba La O La Ba O Ba O Ba La O O O O O", "tags": "101110010000011110111100011001100101111000100010100000101101001000011010121221211211122112111121122211222212222121212122112212211112111222211212111111111111111111", "positions_angstrom": [[6.922, 7.529, 11.64], [4.267, 9.809, 8.951], [3.489, 1.701, 11.603], [10.224, 1.328, 13.507], [2.203, 1.87, 12.568], [1.011, 0.326, 6.904], [6.202, 9.382, 7.031], [8.689, 7.487, 15.301], [4.406, 6.244, 7.372], [1.91, 1.123, 5.802], [3.037, 5.492, 7.763], [6.726, 3.792, 5.343], [10.164, 8.204, 6.791], [1.183, 6.559, 10.121], [8.996, 4.285, 10.958], [1.866, 1.337, 15.17], [1.063, 3.531, 14.22], [7.624, 4.59, 7.761], [2.446, 9.476, 10.779], [5.76, 7.741, 14.161], [4.394, 3.058, 11.849], [3.038, 1.386, 10.082], [8.337, 10.475, 8.021], [10.288, 6.881, 9.332], [7.386, 8.302, 9.07], [1.756, 3.989, 9.465], [8.574, 9.532, 11.211], [5.408, 3.419, 7.625], [9.9, 5.67, 8.326], [3.433, 9.387, 12.146], [5.66, 7.296, 12.627], [10.489, 1.35, 7.609], [3.357, 1.663, 6.329], [1.843, 5.142, 10.568], [8.288, 2.269, 6.689], [1.155, 4.661, 11.946], [3.415, 5.376, 10.929], [3.287, 4.706, 13.515], [7.952, 8.204, 10.591], [9.252, 4.658, 5.839], [2.946, 2.609, 7.61], [0.332, 9.541, 6.178], [4.264, 0.351, 12.145], [2.288, 4.052, 7.938], [7.985, 3.82, 6.371], [8.599, 2.178, 9.325], [8.024, 3.122, 10.55], [4.647, 9.438, 7.41], [2.843, 10.377, 9.46], [0.233, 6.815, 6.156], [1.908, 10.267, 8.128], [6.268, 4.406, 8.614], [8.918, 1.454, 7.928], [4.84, 5.424, 6.007], [1.65, 4.9, 13.49], [10.433, 8.205, 8.405], [2.5, 9.252, 13.416], [6.551, 3.764, 10.036], [7.622, 9.087, 7.684], [9.23, 7.149, 10.512], [4.16, 0.255, 6.557], [5.475, 5.844, 8.581], [1.164, 1.876, 13.827], [4.175, 7.852, 7.163], [10.364, 5.351, 6.794], [8.543, 8.26, 6.632], [1.026, 4.237, 6.937], [4.208, 4.675, 12.146], [5.461, 5.619, 12.55], [4.233, 2.712, 5.413], [7.655, 2.258, 11.874], [5.255, 3.833, 6.028], [2.691, 7.572, 20.211], [6.563, 0.593, 24.114], [6.913, 2.372, 20.052], [6.566, 4.093, 24.124], [1.312, 0.591, 24.115], [0.144, 0.551, 20.528], [2.608, 9.334, 23.746], [7.581, 7.751, 16.547], [6.858, 5.89, 20.0], [9.334, 2.341, 22.355], [8.429, 2.352, 18.584], [7.983, 4.18, 20.283], [4.377, 7.646, 16.735], [9.005, 7.593, 24.167], [6.612, 5.84, 22.162], [4.442, 4.089, 18.553], [7.997, 0.578, 20.379], [6.608, 9.343, 22.157], [1.371, 6.007, 20.047], [0.545, 1.725, 18.307], [2.9, 5.438, 18.817], [5.456, 7.574, 20.487], [6.612, 2.35, 22.16], [4.443, 4.124, 16.551], [9.356, 4.294, 18.636], [1.36, 5.837, 22.162], [2.61, 2.337, 23.748], [6.564, 7.594, 24.116], [6.848, 9.38, 20.049], [7.958, 7.649, 19.921], [7.86, 9.34, 23.741], [4.08, 9.336, 22.355], [-0.054, 0.591, 22.641], [7.861, 2.339, 23.745], [5.41, 9.353, 18.625], [7.86, 5.84, 23.748], [2.609, 5.835, 23.75], [-0.055, 7.59, 22.642], [3.754, 7.587, 24.173], [4.177, 0.598, 18.791], [3.758, 4.085, 24.174], [8.051, 5.728, 18.212], [5.194, 7.587, 22.645], [0.219, 7.654, 20.588], [4.083, 5.838, 22.362], [9.374, 0.56, 18.881], [1.312, 7.587, 24.118], [-0.051, 4.09, 22.645], [2.975, 2.648, 18.785], [1.497, 9.255, 20.0], [9.005, 0.588, 24.166], [9.332, 9.341, 22.349], [5.418, 4.124, 20.446], [3.753, 0.582, 24.168], [1.363, 2.347, 22.161], [4.215, 0.506, 16.773], [0.457, 4.02, 20.243], [5.462, 0.603, 20.497], [4.168, 7.602, 18.788], [5.199, 4.09, 22.649], [5.571, 2.28, 18.543], [1.478, 2.11, 20.047], [2.692, 0.52, 20.242], [4.085, 2.34, 22.361], [1.358, 9.338, 22.159], [9.008, 4.088, 24.168], [5.194, 0.588, 22.643], [2.879, 9.291, 18.455], [9.154, 7.674, 18.143], [1.316, 4.09, 24.123], [0.077, 9.276, 18.492], [9.333, 5.84, 22.358], [6.046, 9.543, 16.217], [0.021, 6.101, 18.602], [4.429, 8.128, 11.924], [8.944, 4.207, 13.344], [5.864, 6.04, 15.933], [1.053, 6.226, 14.065], [1.582, 3.174, 16.718], [0.3, 8.198, 12.529], [6.586, 0.653, 14.746], [1.965, 9.072, 16.025], [10.014, 7.564, 16.269], [4.599, 2.097, 14.857], [8.103, 0.336, 13.062], [5.498, 5.914, 18.453], [10.125, 3.913, 16.879], [8.138, 6.071, 14.756], [8.042, 9.664, 18.23], [8.817, 8.679, 14.219]]}, "run_times": ["melt and quench of 2 cells with the learned potential PET-MAD, 64 runs (162 atoms): 1,986 to 5,332 s each on 4 vCPUs (AMD EPYC, Intel Xeon).", "r²SCAN relaxation, 128 runs (162 atoms): 138 to 1,000 s each on 16 vCPUs (AMD EPYC, Intel Xeon).", "HSE06 single point, 4 runs (162 atoms): 457 to 751 s each on 16 vCPUs (AMD EPYC)."]}